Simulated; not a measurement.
{"step": "AlHF2* → AlF2* + H*", "face": "Ni₂Al₃(10-11)", "about": "Part of a network of reactions for the thermal atomic layer deposition of Ni2Al3 on itself. The slab was cut from the crystal at rev-vdW-DF2's lattice (a = 4.023, c = 4.895 Å), and is 8.5 Å thick, with its lowest 56% of atoms held and Al outermost. In rev-vdW-DF2 it had the lowest surface energy of 27 endings of 9 low-index faces that aren't polar, each in its smallest cell, at chemical potentials midway between those of the film's equilibria with its two neighbouring solids. In rev-vdW-DF2's tests of this slab with Cl, CO and an adatom, a finer k-mesh than the energies' moved an energy of adsorption by up to 0.01 eV (0.9%), a wider cell (where the site was the same) by 0.01 eV (0.9%), and more held layers by 0.04 eV (2.9%), where the percentages are of those energies' mean size.", "method": "Plane-wave PAW DFT in our DFT code. rev-vdW-DF2 made the structures and vibrations, from starts that learned potentials proposed, and r²SCAN+rVV10, optB88-vdW and RPBE are single points on those structures. optB88-vdW is close kin to rev-vdW-DF2, so their agreement shows little, and RPBE has no dispersion, so it binds large fragments too weakly. A star marks what is adsorbed. Each fragment is alone in its cell on a clean face, where a film that grows is crowded and rough. Energies are electronic, with no zero-point energy unless they say so. The slab is Al60Ni30, with its lowest 50 atoms held, in a cell of 1.21 nm² by 25 Å, with a dipole correction. Its k-mesh is 2×2 shifted for structures and 3×3 for energies, which are extrapolated from a Gaussian smearing of 0.2 eV. Each energy had a search for lower electronic states. rev-vdW-DF2's also tested for a magnet, and the other methods have spin only where it found one. Wavenumbers are with the slab held still, so by the reduced mass the stretch of a bond to one of its atoms is too low, by up to about half where that atom is much the lighter. Reactants and products are each at their lowest found, and apart, from runs that aren't among those timed here. Free molecules and solids were relaxed in rev-vdW-DF2 too, in cells and meshes of their own, and each method has one cutoff for them and the slab. Atoms count as bonded within 1.22 times the sum of their covalent radii plus 0.1 Å, and hollows of different stacking aren't told apart.", "search": "The learned potential PET-MAD began 18 scans and 40 guesses with the bonds half made, and refined the lowest, which it also tried at 24 other places. Another learned potential climbed from 32 copies of the lowest tops. DFT tried 4 of the lowest paths, and a lower one may exist. Moves between sites and conformers are taken to be faster than the step. One calculator jumped between all these structures, which is the likely cause of any warning on its trajectory's energy.", "known_errors": ["Against 15 barriers of small molecules on Ru, Rh, Ir and NiAl, derived from measurements (three are those of functionals that match molecular beams, one of them RPBE), the mean absolute error was 0.41 eV (46% of the mean size) in rev-vdW-DF2, 0.50 (55%) in r²SCAN+rVV10, 0.35 (39%) in optB88-vdW and 0.16 (18%) in RPBE. On average rev-vdW-DF2 put the 7 from the gas 0.56 eV (77%) too low, the 5 splittings on the surface 0.29 eV (31%) too low and the 3 recombinations 0.28 eV (22%) too high. In rev-vdW-DF2, 29 differences between them of over 0.2 eV (0.87 on average) were 58% off, and 86% had the right sign. So rev-vdW-DF2 missed our pass mark (0.2 eV and 25%, with differences under 50% off and 85% right in sign). RPBE met it. Trends between faces are barely tested. No measured case had a halogen, a precursor or a large ligand, or was on Mo or a silicide.", "In all 26 whole reactions that were checked against tabulated enthalpies (of metal halides, carbonyls and RuO₄), all four methods put the way from the gaseous precursor to the film too far uphill, by a mean 1.6 to 1.9 eV a molecule (47% to 57% of the mean size). Their spread doesn't show this error, and how it's shared among the steps is unknown.", "A random 162 steps were searched again on PET-MAD alone, about three times as hard and from another seed. In rev-vdW-DF2 its top was over 0.1 eV lower (about 14% of a typical barrier) in 24, and that much higher in 11. Only 10 of the lower ones were converged saddles that lead to the products, and those were at most 0.5 eV lower.", "As a test of the program alone, VASP made r²SCAN+rVV10 single points on the same structures for 1099 steps of smaller fragments without spin. Its barriers differed from our DFT code's by a mean 0.004 eV (0.6% of their mean size), and by at most 0.03."], "outcome": "The top is a saddle that was converged on DFT's forces, with a negative curvature along its mode. DFT relaxations from its two sides gave the structures before and after it. Those could stop at 0.05 eV/Å, so either may be a shelf and no true minimum.", "top_above_the_reactants_eV": {"rev-vdW-DF2": 0.48, "r²SCAN+rVV10": 0.58, "optB88-vdW": 0.51, "RPBE": 0.37, "range": "0.21 eV, 43% of their mean size (0.10 eV without RPBE)"}, "top_above_the_free_molecule_eV": {"rev-vdW-DF2": -1.86, "r²SCAN+rVV10": -2.02, "optB88-vdW": -1.92, "RPBE": -1.45, "range": "0.57 eV, 31% of their mean size (0.16 eV without RPBE)", "signs": "agree"}, "reaction_energy_eV": {"rev-vdW-DF2": 0.3, "r²SCAN+rVV10": 0.36, "optB88-vdW": 0.33, "RPBE": 0.14, "range": "0.22 eV, 78% of their mean size (0.06 eV without RPBE)", "signs": "agree"}, "rates": {"about": "By transition-state theory, at kT/h over the highest in free energy of the top and the two sides, with no tunnelling, diffusion or count of equivalent paths. Where two fragments meet, a constant is per site, and is to be multiplied by both coverages. The adsorbate's atoms vibrate harmonically on a rigid slab, with imaginary modes and those under 50 cm⁻¹ raised to that, which understates the entropy of what is loosely bound.", "°C": [200, 300, 400], "forward": {"rev-vdW-DF2_zero_point_change_to_the_top_eV": -0.03, "rev-vdW-DF2_prefactor_over_the_top_at_300_°C_per_s": "1.5e+13", "log10_rate_constant_per_s": {"rev-vdW-DF2": [8.3, 9.2, 9.8], "r²SCAN+rVV10": [7.3, 8.3, 9.1], "optB88-vdW": [8.0, 8.9, 9.6], "RPBE": [9.5, 10.2, 10.6], "range": [2.2, 1.9, 1.5], "range_without_RPBE": [1.0, 0.9, 0.7]}}, "backward": {"rev-vdW-DF2_zero_point_change_to_the_top_eV": 0.0, "rev-vdW-DF2_prefactor_over_the_top_at_300_°C_per_s": "2.5e+12", "log10_rate_constant_per_s": {"rev-vdW-DF2": [10.5, 10.8, 11.0], "r²SCAN+rVV10": [10.1, 10.5, 10.8], "optB88-vdW": [10.5, 10.8, 11.1], "RPBE": [10.0, 10.4, 10.7], "range": [0.5, 0.4, 0.4], "range_without_RPBE": [0.4, 0.3, 0.3]}}, "from_the_gas": {"about": "Of an ideal gas that is trapped at every collision, and then either leaves or takes this step, on 15 sites a nm².", "collisions_per_site_and_s_at_10_Pa": [9900.0, 9000.0, 8300.0], "log10_chance_per_collision": {"rev-vdW-DF2": [0.0, 0.0, 0.0], "r²SCAN+rVV10": [0.0, 0.0, 0.0], "optB88-vdW": [0.0, 0.0, 0.0], "RPBE": [0.0, 0.0, 0.0], "range": [0.0, 0.0, 0.0], "range_without_RPBE": [0.0, 0.0, 0.0]}}}, "in_rev-vdW-DF2": {"apart": {"AlHF2*": "Al to 3 Al; F to 1 Al (×2)", "AlF2*": "Al to 3 Al; F to 1 Al", "H*": "H to 1 Al"}, "along_the_path": {"before": {"eV_against_the_top_on_the_structures_mesh": -0.37, "parting_Al1–H4_Å": 1.82, "bonded": "Al to 3 Al; F to 1 Al; H to 1 Al"}, "top": {"eV_against_the_top_on_the_structures_mesh": 0.0, "parting_Al1–H4_Å": 3.53, "bonded": "Al to 2 Al; F to 1 Al; H to 1 Al"}, "after": {"eV_against_the_top_on_the_structures_mesh": -0.04, "parting_Al1–H4_Å": 4.2, "bonded": "Al to 3 Al; F to 1 Al; H to 1 Al"}}, "at_the_top": {"bonds_to_the_slab_Å": {"Al1–Al(s)": [2.52, 3.11], "F3–Al(s)": [1.89], "H4–Al(s)": [1.61]}, "own_bonds_Å": {"Al1–F2": 1.66, "Al1–F3": 1.83}, "bader_charge_e": -1.5, "bader_charges_e": {"Al1": 1.07, "F2": -0.88, "F3": -0.97, "H4": -0.72}, "work_function_eV": {"clean": 3.87, "with_it": 4.64}, "largest_move_of_a_slab_atom_Å": 0.46, "wavenumbers_cm-1": "34i 77 90 142 151 205 356 427 459 462 809 1715", "structure_Å": "Al1 0.00 0.00 2.28; F2 -0.07 0.45 3.88; F3 -1.59 -0.85 1.94; H4 1.76 -3.03 1.90; Al(s) -1.84 -1.29 0.13; Al(s) 1.10 -0.30 0.04; Al(s) 1.64 -3.20 0.30"}}, "notes": ["No barrier was sought between the gas and its adsorbed state."], "run_times": ["a search for a fragment's poses with the learned potential PET-MAD (94 atoms): 615 s on 16 vCPUs (AMD EPYC).", "a search for a step's saddles with the learned potential PET-MAD (94 atoms): 2,059 s on 16 vCPUs (Intel Xeon).", "rev-vdW-DF2 search for a saddle and its ends in our DFT code, with the learned potential PET-MAD choosing the steps, 2 runs (94 atoms): 921 to 1,121 s each on 16 vCPUs (Intel Xeon).", "rev-vdW-DF2 relaxation of a slab in our DFT code (90 atoms): 31 s on 16 vCPUs (AMD EPYC).", "rev-vdW-DF2 single point on a slab in our DFT code, with a search for lower electronic states, 3 runs (90 to 94 atoms): 43 to 650 s each on 16 vCPUs (AMD EPYC, Intel Xeon).", "r²SCAN+rVV10 single point on a slab in our DFT code, with a search for lower electronic states, 2 runs (90 to 94 atoms): 135 to 468 s each on 16 vCPUs (AMD EPYC, Intel Xeon).", "optB88-vdW single point on a slab in our DFT code, with a search for lower electronic states, 2 runs (90 to 94 atoms): 32 to 38 s each on 16 vCPUs (AMD EPYC).", "RPBE single point on a slab in our DFT code, with a search for lower electronic states, 2 runs (90 to 94 atoms): 42 s each on 16 vCPUs (AMD EPYC).", "searches for saddles and their ends with a learned potential, and not DFT (94 atoms): 15 s on one shared H100.", "rev-vdW-DF2 force constants of an adsorbate by finite differences in our DFT code (94 atoms): 278 s on 16 vCPUs (AMD EPYC)."]}